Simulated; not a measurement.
{"formula": "Sr2NpTe4", "space_group": "Pbam", "property": "relaxed structure and formation energy", "method": {"name": "r²SCAN+rVV10", "program": "dft", "known_error": "On compounds of Pa to Cm in our tests, with or without rVV10, it missed over 50 measured formation enthalpies by 0.07 to 0.08 eV per atom and 147 volumes by 2.2% on average."}, "notes": ["A learned potential took the relaxation's first steps, and DFT finished it. No distortion of lower symmetry was looked for, except any that an order of spins or orbitals brings, so the crystal may be unstable against one.", "In our tests the cohesive energies of Th to Cm missed by up to 1 eV per atom.", "A label such as Te1 counts that element's sites, in the structure's order.", "A partly filled 5f shell has several states in r²SCAN, and a calculation can end in one that is up to 0.1 eV per atom above the lowest, with another gap and another ranking of the magnetic orders.", "The moments on neptunium are the spins alone, without the orbital moment, which opposes the spin and is usually as large or larger. The real moments on neptunium, and their order, may be quite different, or they may vanish.", "Neptunium has no stable isotope, so this crystal is radioactive.", "With moments on an open 5f shell, the gap in r²SCAN+rVV10 was typically one to two thirds of HSE06's in our tests, both without spin–orbit coupling, which may narrow them.", "r²SCAN+rVV10 can choose the wrong magnetic order, or give one to a crystal that really has none."], "values": {"formation_energy_eV_per_atom": -1.583, "cohesive_energy_eV_per_atom": 4.27, "band_gap_eV": 1.01, "gap_is_direct": false, "least_direct_gap_eV": 1.07, "density_g_per_cm3": 5.94, "volume_Å3_per_atom": 36.86, "magnetic_order": "antiferromagnetic", "kind_of_order_is_decided_in_this_method": true, "net_moment_μB_per_formula_unit": 0.0, "dimensions_of_bonding": 3, "is_polar": false, "nearest_neighbours_Å": {"Np–Te": 3.0, "Sr–Te": 3.29}, "neighbours": {"Sr": "7 Te at 3.29 to 3.78 Å", "Np": "6 Te (2 at 3.00 and 4 at 3.11 Å) [NpTe₆ octahedron, angles 83 to 97°]", "Te1": "2 Np at 3.11 Å (97° apart) and 3 Sr (1 at 3.43, 1 at 3.45 and 1 at 3.78 Å)", "Te2": "1 Np at 3.00 Å and 4 Sr at 3.29 Å"}}, "structure": {"cell": {"a": 8.256, "b": 13.433, "c": 4.653}, "sites": [["Sr", "4g", 0.0936, 0.3169, 0], ["Np", "2b", 0, 0, 0.5], ["Te", "4g", 0.237, 0.0498, 0], ["Te", "4h", 0.1271, 0.7906, 0.5]], "relaxed_in": "r²SCAN+rVV10", "before_relaxation": {"source": "a guess, made by putting other elements into a known structure and scaling its cell", "space_group": "Pbam", "cell": {"a": 8.293, "b": 14.074, "c": 4.868}, "sites": [["Sr", "4g", 0.0634, 0.3209, 0], ["Np", "2b", 0, 0, 0.5], ["Te", "4g", 0.2297, 0.0438, 0], ["Te", "4h", 0.1425, 0.8042, 0.5]]}}, "notes_on_the_results": {"notes": ["Through its 7 Te, Sr shares faces with 2 Sr, edges with 3 Sr and 4 Np, and corners with 6 Sr and 2 Np. Through its 6 Te, Np shares edges with 8 Sr and 2 Np, and corners with 4 Sr.", "The formation energy is relative to fcc Sr (ferromagnetic in r²SCAN+rVV10, unlike the real metal; the moments lower that metal by about 8 meV per Sr atom), α-Np and trigonal Te.", "No energy above the hull was calculated in this method.", "Its gap is called direct or indirect in the zone of the magnetic cell, which is twice as large as the crystal's primitive cell and folds its bands. Spin–orbit coupling, which is left out, splits the 5f bands of neptunium, and may change the band gap markedly.", "The f electrons can settle in several states here, and a plain start needn't reach the lowest. So after a first relaxation and search of the magnetic orders, the DFT code searched for it, on coarse settings and with no symmetry imposed. The r²SCAN+rVV10 structure and order were then found again, starting from that search's orbitals. A lower state may still exist, as in a larger cell. Each search of the orbitals was also tried with a negligible U, of 10⁻⁶ eV, which can change where it ends. The crystal isn't compared with competing phases, since their orbitals weren't searched in that way. The ground state wasn't run with spin–orbit coupling."]}, "run_times": {"relaxation_and_ground_state": ["The learned potential PET-OMat, first guess at the structure, which DFT may not use (14 atoms): 13 s on 4 vCPUs (AMD EPYC).", "r²SCAN+rVV10 single point, 16 runs (spin-polarised): from 76 s (14 atoms, 24 k-points, light settings) to 13 min (14 atoms, 24 k-points) on 4 vCPUs (Intel Xeon), summing to 91 min.", "r²SCAN+rVV10 single point, 9 runs (spin-polarised): from 69 s (28 atoms, 18 k-points, light settings) to 5.3 min (14 atoms, 24 k-points) on 16 vCPUs (Intel Xeon), summing to 21 min.", "r²SCAN+rVV10 relaxation, 5 runs (spin-polarised): from 2.8 min (14 atoms, 24 k-points, 5 steps) to 9.9 min (28 atoms, 36 k-points, 6 steps) on 16 vCPUs (Intel Xeon), summing to 36 min.", "r²SCAN+rVV10 relaxation, 2 runs (14 atoms, spin-polarised): 15 min (40 k-points, 8 steps) and 16 min (72 k-points, 2 steps) on 4 vCPUs (Intel Xeon).", "r²SCAN+rVV10 search for the lowest filling of the orbitals, 6 runs (spin-polarised, light settings): from 77 s (14 atoms, 6 k-points) to 11 min (28 atoms, 4 k-points) on 4 vCPUs (Intel Xeon), summing to 32 min.", "r²SCAN+rVV10 single point with band energies, 3 runs (28 atoms, 36 k-points, spin-polarised): from 8.4 min (bands at 63 k-points) to 9.3 min (bands at 75 k-points) on 16 vCPUs (Intel Xeon), summing to 27 min.", "Together these used 33 vCPU-hours."]}}